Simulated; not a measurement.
{"formula": "Rb2Cu2AuBr6", "space_group": "C2/m", "property": "electric field gradients and quadrupole couplings", "method": {"name": "r²SCAN+rVV10", "program": "dft", "known_error": "These runs use's own PAW data, which differ from the ground state's."}, "notes": ["The gradients are for atoms at rest. Vzz is the tensor's principal value of largest size. A coupling is the size of eQVzz/h, for the isotope's tabulated quadrupole moment Q (Stone, IAEA, INDC(NDS)-0833, 2021). A site's number counts its element's sites in the structure's order.", "Spin–orbit coupling is left out, which can move the gradients at and beside Au. In our tests it moved some heavy elements' by next to nothing, and Bi's in Bi₂Se₃ by over half.", "The remaining notes are on the crystal's structure and ground state.", "r²SCAN binds monovalent Cu in halides too weakly against divalent Cu and the metal, by 0.3 to 0.5 eV for each Cu atom in our tests against measurement. So it makes the real CuCl, CuBr and CuI unstable, and halides with less Cu too stable."], "caution": "Some of these results are doubtful; see the notes after them.", "values": {"sites": {"Rb": {"Vzz_1e21_V_per_m2": 1.68, "asymmetry": 0.9, "isotope": "87Rb", "quadrupole_coupling_size_MHz": 5.41, "highest_NQR_line_MHz": 3.05}, "Cu": {"Vzz_1e21_V_per_m2": 6.51, "asymmetry": 0.49, "isotope": "63Cu", "quadrupole_coupling_size_MHz": 34.6, "highest_NQR_line_MHz": 18.0}, "Au": {"Vzz_1e21_V_per_m2": 18.2, "asymmetry": 0.02, "Vzz_axis": "at 85° to its shortest bond (to Br)", "isotope": "197Au", "quadrupole_coupling_size_MHz": 241, "highest_NQR_line_MHz": 121}, "Br1": {"Vzz_1e21_V_per_m2": 17.9, "asymmetry": 0.07, "isotope": "79Br", "quadrupole_coupling_size_MHz": 134, "highest_NQR_line_MHz": 67.0}, "Br2": {"Vzz_1e21_V_per_m2": 37.2, "asymmetry": 0.48, "isotope": "79Br", "quadrupole_coupling_size_MHz": 278, "highest_NQR_line_MHz": 144}}}, "structure": {"cell": {"a": 13.986, "b": 7.246, "c": 7.053, "beta": 112.58}, "sites": [["Rb", "4i", 0.2232, 0, 0.7006], ["Cu", "4i", 0.4428, 0, 0.3048], ["Au", "2a", 0, 0, 0], ["Br", "4i", 0.2649, 0, 0.2103], ["Br", "8j", 0.0473, 0.2499, 0.2853]], "relaxed_in": "r²SCAN+rVV10", "starting_structure": "a calculated one from the Alexandria database"}, "ground_state": {"method": "r²SCAN+rVV10", "program": "dft", "energy_above_hull_meV_per_atom": 86, "magnetic_order": "none"}, "notes_on_the_results": {"notes": ["By Löwdin's projections in the DFT code, Au's d orbitals hold 9.65 electrons, and dxy + dx²−y² − (dxz + dyz)/2 − dz² is −0.21, with z along the axis of Vzz. These counts move charge from anions to cations, so they compare only between sites with like neighbours, and to about 0.03 electron. A positive imbalance makes Vzz more positive, but uneven p orbitals, which aren't counted, often outweigh it.", "The gradient at Au is less sure than the known error says. Those of linear gold(I) were 11 to 38% too small, and those of square-planar gold(III) up to 1.9 mm/s off, most of all where the measured one is near zero.", "At Rb, Cu, Br1 and Br2, a coarser mesh of k-points may change the gradient by up to a quarter, or by 0.04 × 10²¹ V/m² where it is small.", "Where the asymmetry is near 1, Vzz's sign and axis say little.", "The remaining notes are on the crystal's structure and ground state.", "The ground state's Fermi level lies about 0.5 eV below a gap of about 0.5 eV, with 1 hole between them for every 11 atoms."]}, "run_times": {"this_property": ["r²SCAN+rVV10 single point with electric field gradients (11 atoms, 640 k-points): 65 s on 4 vCPUs (Intel Xeon).", "r²SCAN+rVV10 single point with electric field gradients on a coarser k-mesh as a check (11 atoms, 294 k-points): 33 s on 4 vCPUs (Intel Xeon).", "r²SCAN+rVV10 single point (11 atoms, 294 k-points): 36 s on 16 vCPUs (Intel Xeon).", "Together these used 16 vCPU-minutes."]}}